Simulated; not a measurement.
{"formula": "Cs2CaCdP2", "space_group": "P-4m2", "property": "band gap under pressure", "method": {"name": "r²SCAN+rVV10, from cells of slightly less and more volume with the shape and atoms relaxed, at 0 K", "program": "dft", "known_error": "In our tests of r²SCAN on nine mostly stiff crystals without moments, the gap's dE/d ln V was on average 1.0 eV from the measured one and its dE/dP 7 meV per GPa, though a soft crystal's error per GPa can be many times that."}, "notes": ["The remaining notes are on the crystal's structure and ground state.", "The gap in r²SCAN+rVV10 is typically 20 to 30% too narrow, by our tests."], "caution": "Some of these results are doubtful; see the notes after them.", "structure": {"cell": {"a": 4.729, "c": 8.316}, "sites": [["Cs", "2g", 0, 0.5, 0.3638], ["Ca", "1a", 0, 0, 0], ["Cd", "1b", 0.5, 0.5, 0], ["P", "2g", 0, 0.5, 0.8195]], "relaxed_in": "r²SCAN+rVV10", "starting_structure": "a calculated one from the Open Quantum Materials Database"}, "values": {"gap_slope_with_pressure_meV_per_GPa": null, "gap_slope_with_log_volume_eV": null, "least_direct_gap_slope_with_log_volume_eV": -2.22, "hydrostatic_bulk_modulus_GPa": 27.6}, "ground_state": {"method": "r²SCAN+rVV10", "program": "dft", "energy_above_hull_meV_per_atom": 0, "band_gap_eV": 1.4, "magnetic_order": "none"}, "notes_on_the_results": {"notes": ["With 2% less and more volume (steps of 0.02 in ln V), and the shape and atoms relaxed, the pressure changes by +0.58 and −0.52 GPa, which is a bulk modulus of 27.6 GPa. Each 1% of volume changes a by 0.25% and c by 0.50%.", "The r²SCAN+rVV10 gap changes by +30 meV when squeezed and by −38 meV when stretched. Those make no single slope. The squeezed side alone gives a dE/d ln V of −1.48 eV and the stretched side −1.91, and neither counts as a result.", "The least direct gap changes by +41 meV when squeezed and by −48 meV when stretched, so its dE/d ln V is −2.22 eV and its dE/dP is 80.7 meV per GPa."]}, "run_times": {"this_property": ["r²SCAN+rVV10 relaxation in a fixed cell, 5 runs (6 atoms, 192 k-points): from 11 s (1 step) to 37 s (4 steps) on 4 vCPUs (Intel Xeon), summing to 2.1 min.", "r²SCAN+rVV10 single point with band energies, 3 runs (6 atoms, 75 k-points, bands at 35 k-points): 10 to 15 s each on 4 vCPUs (Intel Xeon), summing to 38 s.", "Together these used 11 vCPU-minutes."]}}